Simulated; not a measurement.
{"formula": "CuV2S4", "space_group": "Fd-3m", "property": "sound speeds, the Debye temperature, and rough estimates of the thermal conductivity", "method": {"name": "Christoffel's equation for sound, starting from the crystal as relaxed in LAK", "program": "VASP 6.6.1", "in_general": "The elastic constants, from strained cells in the ground state's own method, give the speeds and the Debye temperature. Cahill's model gives the conductivity of a glass, and Slack's formula a rough one for the crystal, with no scattering calculated and the anharmonicity guessed from Poisson's ratio. In our test on 51 measured crystals, with r²SCAN's elastic constants, Slack's was typically off by a factor of 2.6, either way. The ground state's own program gives the stresses. Our own scripts fit the elastic constants to them, and apply the published formulas.", "caveats": ["The ground state's runs didn't search the filling of the open d or f shell, so a state of lower energy, perhaps with a gap, may have been missed."]}, "caution": "Some of these results are doubtful; see the notes after them.", "values": {"longitudinal_sound_speed_of_a_polycrystal_in_km/s": null, "shear_sound_speed_of_a_polycrystal_in_km/s": null, "Debye_mean_of_the_sound_speeds_in_km/s": null, "highest_sound_speed_in_any_direction_in_km/s": null, "lowest_sound_speed_in_any_direction_in_km/s": null, "acoustic_impedance_of_a_polycrystal_in_MRayl": null, "Debye_temperature_from_the_elastic_constants_in_K": null, "least_lattice_thermal_conductivity_at_300_K_by_Cahill's_model_in_W/(m_K)": null, "lattice_thermal_conductivity_at_300_K_by_Slack's_formula_in_W/(m_K)": null}, "structure": {"origin_choice": 2, "cell": {"a": 10.008}, "sites": [["Cu", "8a", 0.125, 0.125, 0.125], ["V", "16d", 0.5, 0.5, 0.5], ["S", "32e", 0.2566, 0.2566, 0.2566]], "relaxed_in": "LAK", "starting_structure": "a calculated one from the Materials Project"}, "notes_on_the_results": {"notes": ["Sound, from the elastic constants by VASP's LAK: not settled. A strained cell lies 1.8 meV per atom lower than it would if its stress were linear in the strain, so the stresses give no reliable elastic constants. That can happen where a strain lets an open shell's orbitals or spins settle into another state, or where the crystal is near an instability."]}, "run_times": {"this_calculation": ["The learned potential PET-OMat, finite-difference Hessian to precondition DFT's relaxation, 3 runs (14 atoms): 8 to 9 s each on 4 vCPUs (Intel Xeon), summing to 26 s.", "VASP, LAK relaxation in a fixed cell for the elastic constants, 2 runs (14 atoms, 8×8×8 k-mesh, spin-polarised, 5 steps): 50 min to 1.7 h each on 32 vCPUs.", "VASP, LAK relaxation in a fixed cell for the elastic constants (14 atoms, 8×8×8 k-mesh, spin-polarised, 2 steps): 8.5 min on 16 vCPUs (Intel Xeon).", "Together these used 83 vCPU-hours."]}}